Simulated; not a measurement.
{"formula": "NaAs", "space_group": "P2_12_12_1", "property": "dielectric response", "method": {"name": "r²SCAN perturbation theory, at 0 K", "program": "dft", "known_error": "In our tests against measurements, in r²SCAN, electronic permittivities of main-group and closed-shell compounds were typically 4% too high (65 crystals), and static ones under 20 were 4% off (85, mostly measured at room temperature)."}, "notes": ["In our tests on crystals that have gaps under 1.5 eV and no Pb or Bi, the electronic permittivity was up to 40% off.", "The indices and the reflectance, at normal incidence, hold well below the gap and above the vibrations, and the polarisability is by Clausius and Mossotti's relation. A single permittivity is a mean over directions, and the single index and the reflectance follow from the mean electronic permittivity. The principal indices are listed lowest first, and the birefringence is their spread.", "Tensors have x along a and y in the plane of a and b, and a Born tensor is that of the atom at its site's listed position, with a row for each direction of the field. An element's sites are numbered in the structure's order.", "The listed frequencies are harmonic, at Γ and transverse, with each degenerate set given once. Stability away from Γ wasn't calculated.", "The static permittivity is for a cell that keeps its shape, so it leaves out any part from a piezoelectric strain."], "caution": "Some of these results are doubtful; see the notes after them.", "values": {"static_permittivity": 13.9, "electronic_permittivity": 8.39, "ionic_permittivity": 5.48, "refractive_index": 2.9, "principal_refractive_indices": [2.693, 2.72, 3.243], "birefringence": 0.55, "reflectance_below_the_gap": 0.237, "electronic_polarisability_Å3_per_formula_unit": 8.19, "static_permittivity_tensor": [[14.8, 0, 0], [0, 15.1, 0], [0, 0, 11.7]], "electronic_permittivity_tensor": [[10.5, 0, 0], [0, 7.4, 0], [0, 0, 7.25]], "born_charges_e": [{"site": "Na1", "mean": 1.17, "tensor": [[1.15, 0.01, 0.06], [-0.04, 1.35, -0.12], [-0.06, -0.14, 1.0]]}, {"site": "Na2", "mean": 1.15, "tensor": [[1.24, 0.05, 0.02], [-0.03, 0.91, -0.23], [-0.1, -0.14, 1.31]]}, {"site": "As1", "mean": -1.2, "tensor": [[-1.17, 0.1, 0.17], [0.16, -1.49, 0.16], [0.55, 0.21, -0.94]]}, {"site": "As2", "mean": -1.12, "tensor": [[-1.21, 0.27, 0.08], [0.5, -0.77, 0.03], [0.28, 0.09, -1.37]]}], "infrared_active_frequencies_cm-1": [32, 61, 63, 89, 89, 96, 106, 106, 110, 115, 117, 129, 131, 135, 143, 143, 150, 151, 158, 158, 165, 165, 175, 177, 184, 189, 192, 207, 220, 225, 225, 228, 228], "permittivity_that_each_adds": [0.2, 1.62, 0.14, 0.26, 0.18, 0.05, 0.18, 0.08, 0.0, 0.11, 0.05, 0.01, 0.05, 0.56, 0.04, 0.02, 0.15, 0.55, 0.0, 0.07, 0.0, 0.71, 0.01, 0.0, 0.03, 0.0, 0.31, 0.0, 0.04, 0.01, 0.0, 0.03, 0.0], "other_optical_frequencies_cm-1": [47, 52, 62, 101, 107, 133, 142, 152, 173, 183, 217, 223], "highest_polar_longitudinal_frequency_cm-1": 230}, "structure": {"cell": {"a": 5.906, "b": 6.24, "c": 10.468}, "sites": [["Na", "4a", 0.1133, 0.1003, 0.4225], ["Na", "4a", 0.1534, 0.3386, 0.7937], ["As", "4a", 0.1153, 0.5379, 0.5392], ["As", "4a", 0.1536, 0.1699, 0.1268]], "relaxed_in": "r²SCAN", "starting_structure": "a calculated one from the Materials Project"}, "ground_state": {"method": "r²SCAN", "program": "dft", "energy_above_hull_meV_per_atom": 0, "magnetic_order": "none"}, "notes_on_the_results": {"notes": ["The k-mesh may be coarse for the vibrations. It wasn't refined further, since a small error in their forces would change the static permittivity by under 4%.", "The least direct gap is only 0.93 eV in r²SCAN, whose gaps are usually too narrow, so the electronic permittivity and the figures that grow with it may be too large. In our tests r²SCAN's ε∞ was 7% above measurement in GaAs, but 29% in Cu₂O, whose band edge has d states.", "Of the 5.48 that the ions add to the mean permittivity, 1.62 comes from the vibration at 61 cm⁻¹ (kinetic energy 71% Na and 29% As), 0.71 from that at 165 cm⁻¹ (74% Na and 26% As) and 0.56 from that at 135 cm⁻¹ (80% Na and 20% As). The lowest vibration that adds 0.1 or more is at 32 cm⁻¹ (80% As and 20% Na), and adds 0.20. The polar vibrations' mean frequency, weighted by what each adds and taken over inverse squares, is 79 cm⁻¹.", "The lowest optical vibration's kinetic energy is 80% As and 20% Na, and the highest one's 92% As.", "The remaining notes are on the crystal's structure and ground state.", "At its size, the gap in r²SCAN is typically 20 to 40% too narrow, by our tests, and can be under half the real one."]}, "run_times": {"this_property": ["r²SCAN DFPT Γ-point phonons, permittivity and Born charges with their ground state (16 atoms, 72 k-points, further k-points of its own for the field's response): 2.8 min on 16 vCPUs (Intel Xeon)."]}}